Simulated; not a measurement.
{"material": "amorphous SiO₂/largely crystalline HfO₂ with an oxide layer of 75% Be and 25% Ca", "family": "dipole layers between amorphous silica and largely crystalline hafnia", "design": {"dopant": "Be", "codopant": "Ca", "share": 25}, "added_cations_1e14_per_cm2": {"Be": 5.44, "Ca": 1.81}, "method": "Learned potentials made this structure. NEP89 quenched the two films, and PET-MAD relaxed them, and then, with every mass set to 25 u, melted the middle of the stack at 5000 K, held it at 3200 K for 4.5 ps, cooled it to 1400 K in 9 ps and then to 100 K, and relaxed it. r²SCAN at 500 eV (PAW, Γ point, dipole correction) then relaxed it for up to 12 steps, towards 0.12 eV/Å. Atoms tagged 0 stayed where the potentials put them, and those tagged 2 moved as one body. The undoped stacks' and crystalline oxides' values were calculated beforehand in the DFT code, with the same PAW files. A threshold shift is the vacuum step of a blank, which is the same stack with a layer of HfO₂, less this stack's.", "check_against_measurements": "This method missed its check: for six elements, differences between mean shifts were 0.32 V off, where 0.25 was allowed and predicting no change gives 0.44. That supports a large change's direction, and not its size. The other quantities are unchecked. No measured shift was compared for Be. No measured shift was compared for Ca.", "limits": "There is no silicon channel, gate metal or fixed charge, and the layer was put at the interface by hand. The potentials have no explicit long-range electrostatics. PET-MAD's energies favour large dipoles more than r²SCAN's do, so it probably exaggerates differences between layers. The slab's free faces can set its gap. The melt's height is fixed by an assumed volume for each oxide, which the added thickness mostly repeats.", "note": "This is one small glass. Its step scatters from glass to glass by 0.6 to 1.2 V, depending on the layer, so only the mean of many is a prediction. A state's shares are as the DFT code divides it among the atoms, and another division would give other shares.", "zero_of_the_shifts": "The blank only adds HfO₂ to HfO₂, which should shift nothing, yet its vacuum step lies 0.26 ± 0.05 V from that of the stack with no layer, for an unknown cause. So the zero of these shifts is unsure by about that much, and those from the blank were mostly more negative than the measured ones. This layer's mean shift is negative from the blank and positive from the stack with no layer, so the calculation doesn't show which way it moves a threshold.", "threshold_shift_of_all_cells_V": {"mean": -0.222, "standard_error": 0.069, "cells": 128, "mean_from_the_stack_with_no_layer": 0.042}, "r2SCAN": {"vacuum_step_hafnia_less_silica_eV": -1.591, "slab_gap_eV": 4.342, "highest_filled_state_shares": {"Si": 0.0, "O": 0.94, "Hf": 0.02, "Be": 0.04, "Ca": 0.0}, "lowest_empty_state_shares": {"Si": 0.0, "O": 0.4, "Hf": 0.6, "Be": 0.0, "Ca": 0.0}, "threshold_shift_V": 0.199, "largest_force_left_eV_per_angstrom": 1.488, "dopants": {"Be": {"effective_coordination_number": 3.26, "oxygen_bond_angstrom": 1.595, "share_of_its_oxygens_on_Si": 0.4, "share_of_its_oxygens_on_Hf": 0.53}, "Ca": {"effective_coordination_number": 5.5, "oxygen_bond_angstrom": 2.423, "share_of_its_oxygens_on_Si": 0.45, "share_of_its_oxygens_on_Hf": 0.64}}, "Si_O_Si_bridges": 46, "oxygens_on_one_Si": 5, "O_O_bonds": 0}, "structure_from_the_learned_potentials": {"cell_angstrom": [10.5, 10.5, 28.0], "elements": "Si O O O O O O O O O Si Si O Si O O O O O Si O O Si Si Si O O Si O O O O O Si Si Si Si O O O Si O Si O O Si O Si O O O O O O O Si Si O O Si O Si Si O O Si O O O O O Si Hf Hf O Hf Hf O O O Hf O Hf O O O O O O O O O O O Hf Hf O O O O O O O O O O O Hf O O O Hf O Hf Hf O Hf O O Hf O Hf Hf O O Hf O O Hf O O Hf Hf O Hf O O O Hf O Hf O O Hf Be O Be O O Be Be O O Be Ca O O Ca Be O", "tags": "0100100000001111101000011001101000111101010101101010101100100110000111101112121222122222222111221122211212211212121112121222111221112121111212211111111111111111", "positions_angstrom": [[1.001, 0.464, 6.376], [0.429, 8.948, 10.054], [0.733, 9.462, 5.749], [10.414, 1.648, 6.034], [2.935, 9.675, 12.369], [9.079, 9.995, 8.713], [3.467, 5.588, 7.588], [7.79, 6.24, 5.388], [2.524, 7.428, 5.763], [0.857, 7.606, 7.701], [3.625, 1.691, 6.84], [9.263, 5.832, 5.97], [0.106, 0.999, 10.232], [4.418, 9.987, 11.897], [7.671, 0.857, 12.702], [6.592, 3.073, 12.069], [6.898, 6.51, 11.82], [1.061, 4.887, 7.937], [1.621, 8.825, 14.504], [0.24, 6.236, 8.33], [2.949, 3.075, 7.326], [9.174, 3.035, 8.067], [0.988, 7.881, 6.098], [8.274, 5.709, 11.451], [2.33, 3.768, 11.453], [4.939, 6.402, 5.44], [7.831, 2.153, 6.01], [0.331, 1.427, 11.754], [0.609, 6.367, 9.894], [4.55, 7.909, 7.52], [4.995, 2.091, 10.172], [6.599, 3.22, 8.067], [0.977, 0.293, 7.982], [2.572, 4.368, 8.2], [7.97, 2.109, 11.758], [0.069, 10.28, 9.217], [0.201, 7.584, 10.885], [7.399, 8.967, 10.55], [10.41, 6.859, 5.378], [5.378, 8.687, 12.21], [3.802, 6.824, 6.555], [7.923, 2.156, 10.132], [9.294, 2.764, 6.444], [8.116, 4.735, 10.074], [5.089, 1.95, 6.172], [6.318, 7.878, 11.142], [2.576, 4.098, 9.85], [7.906, 3.385, 9.045], [1.708, 2.281, 11.777], [3.947, 0.714, 8.073], [4.831, 0.973, 12.49], [9.305, 6.053, 7.595], [0.521, 0.113, 12.708], [6.349, 5.993, 7.55], [1.399, 4.73, 12.421], [5.078, 2.464, 11.784], [7.565, 9.588, 9.044], [6.233, 4.165, 5.613], [9.238, 7.017, 11.266], [6.339, 5.727, 5.943], [6.504, 0.295, 8.818], [5.0, 0.706, 9.305], [1.497, 9.315, 13.023], [2.498, 0.951, 5.928], [7.126, 8.416, 8.025], [6.422, 2.822, 6.48], [9.533, 4.225, 5.718], [8.837, 4.936, 12.82], [5.556, 7.275, 9.828], [3.863, 3.547, 12.069], [4.446, 10.053, 10.282], [5.906, 7.376, 8.255], [1.813, 2.781, 18.446], [8.865, 2.802, 18.514], [0.025, 1.593, 18.832], [8.83, 7.032, 22.193], [5.338, 8.087, 18.477], [1.826, 8.286, 20.609], [3.568, 9.415, 18.954], [1.83, 0.311, 20.804], [3.579, 9.698, 21.093], [5.329, 8.286, 20.611], [7.059, 5.489, 17.08], [0.082, 5.882, 22.617], [3.579, 3.075, 22.564], [8.829, 5.559, 20.807], [0.079, 8.322, 22.566], [5.327, 3.036, 20.608], [7.075, 3.074, 22.563], [7.078, 8.324, 22.568], [3.58, 0.635, 22.617], [9.013, 1.452, 16.737], [1.645, 1.384, 16.905], [0.112, 6.852, 18.564], [3.579, 4.447, 21.092], [0.079, 9.697, 21.095], [1.901, 4.045, 16.909], [3.819, 5.14, 15.146], [0.08, 3.074, 22.562], [7.078, 0.635, 22.622], [1.83, 3.037, 20.608], [7.114, 9.436, 18.925], [0.057, 4.142, 18.806], [3.58, 5.884, 22.62], [8.871, 9.396, 16.973], [8.828, 8.286, 20.611], [5.331, 0.311, 20.803], [0.08, 0.135, 17.407], [5.336, 4.067, 16.972], [5.328, 5.561, 20.804], [3.581, 6.905, 18.682], [7.079, 9.697, 21.097], [5.327, 9.612, 17.051], [1.831, 7.031, 22.191], [5.333, 2.901, 18.559], [8.877, 3.949, 16.814], [7.174, 0.048, 17.078], [8.828, 0.31, 20.808], [3.735, 1.664, 18.357], [5.33, 1.782, 22.191], [5.359, 6.659, 16.944], [8.829, 1.782, 22.192], [5.328, 7.032, 22.193], [7.077, 5.885, 22.617], [1.73, 9.384, 17.094], [3.393, 0.09, 17.104], [6.955, 1.667, 18.276], [0.08, 0.634, 22.618], [1.83, 1.784, 22.191], [3.568, 4.161, 18.942], [0.032, 9.389, 18.999], [1.843, 7.946, 18.495], [7.078, 4.448, 21.092], [3.921, 0.934, 15.433], [0.08, 4.448, 21.092], [6.655, 0.816, 15.256], [7.152, 4.179, 18.896], [7.096, 6.916, 18.678], [8.84, 7.939, 18.464], [1.832, 5.562, 20.801], [0.121, 5.423, 16.921], [3.575, 8.325, 22.563], [8.828, 3.036, 20.609], [3.62, 5.448, 17.169], [5.314, 4.362, 15.039], [9.584, 2.42, 12.1], [7.825, 4.306, 14.082], [1.881, 6.6, 16.762], [1.026, 7.872, 12.249], [8.752, 2.727, 15.851], [5.249, 1.505, 14.926], [0.26, 5.214, 14.824], [8.222, 2.821, 14.464], [10.489, 4.865, 13.333], [2.894, 2.978, 14.812], [5.114, 2.944, 14.471], [6.825, 5.027, 15.035], [2.09, 6.631, 14.367], [7.533, 1.43, 14.118], [8.831, 6.517, 16.854]]}, "structure_after_r2SCAN": {"cell_angstrom": [10.5, 10.5, 28.0], "elements": "Si O O O O O O O O O Si Si O Si O O O O O Si O O Si Si Si O O Si O O O O O Si Si Si Si O O O Si O Si O O Si O Si O O O O O O O Si Si O O Si O Si Si O O Si O O O O O Si Hf Hf O Hf Hf O O O Hf O Hf O O O O O O O O O O O Hf Hf O O O O O O O O O O O Hf O O O Hf O Hf Hf O Hf O O Hf O Hf Hf O O Hf O O Hf O O Hf Hf O Hf O O O Hf O Hf O O Hf Be O Be O O Be Be O O Be Ca O O Ca Be O", "tags": "0100100000001111101000011001101000111101010101101010101100100110000111101112121222122222222111221122211212211212121112121222111221112121111212211111111111111111", "positions_angstrom": [[1.001, 0.464, 6.376], [0.363, 8.89, 10.092], [0.733, 9.462, 5.749], [10.414, 1.648, 6.034], [2.889, 9.535, 12.061], [9.079, 9.995, 8.713], [3.467, 5.588, 7.588], [7.79, 6.24, 5.388], [2.524, 7.428, 5.763], [0.857, 7.606, 7.701], [3.625, 1.691, 6.84], [9.263, 5.832, 5.97], [0.213, 0.898, 10.282], [4.412, 9.797, 11.752], [7.617, 0.549, 12.292], [6.671, 3.016, 12.104], [6.872, 6.426, 11.785], [1.061, 4.887, 7.937], [2.046, 8.66, 14.38], [0.24, 6.236, 8.33], [2.949, 3.075, 7.326], [9.174, 3.035, 8.067], [0.988, 7.881, 6.098], [8.215, 5.631, 11.356], [2.31, 3.682, 11.368], [4.939, 6.402, 5.44], [7.831, 2.153, 6.01], [0.417, 1.27, 11.809], [0.594, 6.348, 9.894], [4.55, 7.909, 7.52], [5.018, 1.982, 10.326], [6.599, 3.22, 8.067], [0.977, 0.293, 7.982], [2.572, 4.368, 8.2], [8.02, 1.982, 11.712], [0.085, 10.225, 9.212], [0.162, 7.523, 10.912], [7.403, 8.876, 10.519], [10.41, 6.859, 5.378], [5.341, 8.532, 12.164], [3.802, 6.824, 6.555], [8.009, 2.184, 10.117], [9.294, 2.764, 6.444], [8.055, 4.781, 9.939], [5.089, 1.95, 6.172], [6.321, 7.79, 11.099], [2.527, 3.991, 9.787], [7.906, 3.385, 9.045], [1.775, 2.174, 11.878], [3.947, 0.714, 8.073], [4.803, 0.719, 12.463], [9.305, 6.053, 7.595], [0.652, -0.008, 12.821], [6.349, 5.993, 7.55], [1.241, 4.603, 12.201], [5.028, 2.415, 12.007], [7.565, 9.588, 9.044], [6.233, 4.165, 5.613], [9.227, 6.923, 11.322], [6.339, 5.727, 5.943], [6.504, 0.295, 8.818], [5.008, 0.699, 9.323], [1.66, 9.169, 12.97], [2.498, 0.951, 5.928], [7.126, 8.416, 8.025], [6.422, 2.822, 6.48], [9.533, 4.225, 5.718], [8.694, 4.639, 12.569], [5.537, 7.198, 9.806], [3.838, 3.591, 11.911], [4.513, 9.925, 10.167], [5.906, 7.376, 8.255], [1.486, 2.134, 17.906], [8.503, 2.222, 18.006], [-0.314, 1.012, 18.322], [8.469, 6.426, 21.65], [4.968, 7.534, 17.933], [1.466, 7.681, 20.065], [3.191, 8.842, 18.35], [1.469, -0.294, 20.26], [3.218, 9.093, 20.549], [4.968, 7.681, 20.067], [6.743, 4.932, 16.611], [-0.279, 5.277, 22.073], [3.218, 2.47, 22.02], [8.468, 4.954, 20.264], [-0.282, 7.716, 22.022], [4.967, 2.43, 20.064], [6.714, 2.469, 22.02], [6.718, 7.719, 22.025], [3.22, 0.03, 22.074], [8.666, 0.927, 16.221], [1.244, 0.798, 16.301], [-0.242, 6.296, 18.089], [3.219, 3.842, 20.549], [-0.282, 9.091, 20.552], [1.575, 3.465, 16.437], [3.473, 4.607, 14.71], [-0.281, 2.468, 22.018], [6.717, 0.029, 22.078], [1.469, 2.431, 20.064], [6.734, 8.862, 18.369], [-0.281, 3.548, 18.31], [3.219, 5.279, 22.076], [8.49, 8.849, 16.415], [8.468, 7.681, 20.067], [4.97, -0.295, 20.26], [-0.314, -0.43, 16.893], [4.976, 3.434, 16.404], [4.967, 4.956, 20.261], [3.25, 6.312, 18.245], [6.718, 9.092, 20.554], [4.952, 9.039, 16.449], [1.47, 6.426, 21.647], [4.954, 2.265, 18.002], [8.542, 3.438, 16.361], [6.788, -0.523, 16.52], [8.467, -0.295, 20.265], [3.374, 1.034, 17.69], [4.969, 1.177, 21.648], [4.998, 6.07, 16.468], [8.468, 1.177, 21.649], [4.968, 6.427, 21.65], [6.717, 5.28, 22.074], [1.259, 8.8, 16.623], [2.979, -0.562, 16.338], [6.598, 1.072, 17.74], [-0.281, 0.029, 22.074], [1.47, 1.178, 21.647], [3.238, 3.533, 18.422], [-0.395, 8.819, 18.485], [1.51, 7.381, 18.0], [6.717, 3.842, 20.549], [3.616, 0.637, 14.912], [-0.281, 3.842, 20.548], [6.308, 0.316, 14.733], [6.776, 3.58, 18.363], [6.737, 6.353, 18.17], [8.476, 7.391, 17.928], [1.471, 4.956, 20.257], [-0.206, 4.874, 16.522], [3.214, 7.72, 22.019], [8.468, 2.431, 20.065], [3.284, 4.871, 16.746], [4.976, 3.887, 14.676], [9.642, 2.214, 12.168], [7.298, 3.735, 13.497], [1.588, 6.05, 16.335], [0.999, 7.782, 12.291], [8.491, 2.244, 15.405], [4.923, 0.965, 14.189], [0.043, 4.757, 14.504], [7.923, 2.343, 14.064], [10.268, 4.506, 13.031], [2.469, 2.528, 14.374], [4.913, 2.547, 13.76], [6.465, 4.526, 14.58], [1.9, 6.24, 14.04], [7.316, 0.921, 13.735], [8.488, 5.972, 16.369]]}, "run_times": ["melt and quench of 2 cells with the learned potential PET-MAD, 64 runs (160 atoms): 3,147 to 11,234 s each on 4 vCPUs (AMD EPYC, Intel Xeon).", "r²SCAN relaxation, 128 runs (160 atoms): 100 to 1,109 s each on 16 vCPUs (AMD EPYC, Intel Xeon).", "HSE06 single point, 4 runs (160 atoms): 388 to 697 s each on 16 vCPUs (AMD EPYC, Intel Xeon)."]}